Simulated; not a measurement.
{"formula": "MgZn2V3O8", "space_group": "C2/m", "property": "magnetic ground state among collinear orders", "method": {"name": "r²SCAN+U (U = 1 eV on V)", "program": "dft", "known_error": "On oxides and halides with a U in our tests, it told rightly whether a magnet has a net moment or is an antiferromagnet in 158 of 184, missed measured ordered moments by 0.3 μB on average, and gave an order to 10 of 11 that really have none. Its competing phases and elements may have used one too. Put on one zero, their energies agreed within 0.13 meV per atom in nine of ten, but about one magnetic run in fifty ended in another state."}, "notes": ["The moments are spins alone, and a site's is that within a sphere whose radius is about 0.4 of its atom's shortest bond.", "A label such as V2 counts that element's sites, in the structure's order.", "In our tests on oxides, the gap in r²SCAN with a U missed measured ones by 0.5 eV on average, and was about as often too wide as too narrow."], "caution": "Some of these results are doubtful; see the notes after them.", "structure": {"cell": {"a": 10.107, "b": 5.939, "c": 5.987, "beta": 125.23}, "sites": [["Mg", "2a", 0, 0, 0], ["Zn", "4i", 0.3755, 0, 0.1328], ["V", "2c", 0, 0, 0.5], ["V", "4f", 0.25, 0.25, 0.5], ["O", "4i", 0.2352, 0, 0.7264], ["O", "4i", 0.246, 0, 0.2777], ["O", "8j", 0.0103, 0.2279, 0.2699]], "relaxed_in": "r²SCAN+U (U = 1 eV on V)", "starting_structure": "a calculated one from the Materials Project"}, "values": {"magnetic_order": "antiferromagnetic", "kind_of_order_is_decided_in_this_method": true, "net_moment_μB_per_formula_unit": 0.0, "site_moments_μB": {"V2": [1.41, -1.41], "V1": [0.96, -0.96]}, "list_of_orders": [{"order": "spins opposed in none of the V1–V2 pairs at 2.93 Å, none at 2.95 Å, all of the V2–V2 pairs at 5.13 Å and 2/3 of the V1–V2 pairs at 5.17 Å", "energy_meV_per_magnetic_atom": -1.0}, {"order": "spins opposed in none of the V1–V2 pairs at 2.93 Å, half at 2.95 Å, half of the V2–V2 pairs at 5.13 Å and 5/6 of the V1–V2 pairs at 5.17 Å", "energy_meV_per_magnetic_atom": -0.4}, {"order": "spins opposed in none of the V1–V2 pairs at 2.93 Å, half at 2.95 Å, half of the V2–V2 pairs at 5.13 Å and half of the V1–V2 pairs at 5.17 Å", "energy_meV_per_magnetic_atom": -0.1}, {"order": "parallel spins", "energy_meV_per_magnetic_atom": 0}, {"order": "the ground state's order (spins opposed in half of the V1–V2 pairs at 2.93 Å, half at 2.95 Å, none of the V2–V2 pairs at 5.13 Å and half of the V1–V2 pairs at 5.17 Å)", "energy_meV_per_magnetic_atom": 2.2}, {"order": "spins opposed in all of the V1–V2 pairs at 2.93 Å, none at 2.95 Å, none of the V2–V2 pairs at 5.13 Å and 2/3 of the V1–V2 pairs at 5.17 Å", "energy_meV_per_magnetic_atom": 12.9}]}, "ground_state": {"method": "r²SCAN+U", "program": "dft", "energy_above_hull_meV_per_atom": 0}, "notes_on_the_results": {"notes": ["By their coarse meshes of k-points, the list's energies can be several meV off.", "The crystal's relaxation began in space group P-1 with 14 atoms in the primitive cell, and ended within 0.03 Å of the higher symmetry of space group C2/m.", "Spins are opposed in half of the V1–V2 pairs at 2.93 Å and in all of the V2–V2 pairs at 2.97 Å. The spins form (010) layers 1.5 Å apart, two up and two down.", "This is the lowest state found from 21 collinear starts. The list's distances and energies, per V, are from rougher runs with fewer k-points, on the structure relaxed from parallel spins. With the two compared states relaxed and with the full k-points, this state lies 9.3 meV per V below parallel spins. The order that is lowest in the list has no final run to set against this one, so the pattern of the opposed spins is in doubt. The list leaves out further states, from +1.6 up.", "In its magnetic order, a distortion shifts atoms by up to 0.03 Å, which is averaged out in the structure that is given. Before that averaging, V1 has 6 O (2 at 1.94, 2 at 1.96 and 2 at 1.99 Å).", "The electrons with a U may settle in several states, and this is the lowest that a search found in this cell."]}}